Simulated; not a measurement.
{"material": "amorphous Ta₇₅La₁₉Zn₆ oxide", "family": "optical oxide films and glasses", "design": {"base": "Ta", "second": "La", "second_percent": 19, "third": "Zn", "third_percent": 6, "fourth": null, "fourth_percent": 0}, "nominal_atomic_percent": {"La": 5.9, "O": 68.94, "Ta": 23.29, "Zn": 1.86}, "method": "The learned potential PET-MAD-S 1.6 cooled 6 melts of about 103 atoms (starting temperature 4200 to 4500 K) at 92 to 98 K/ps, with its pressure corrected to DFT's, to 45% of their starting temperature, and then to 300 K in a few ps. r²SCAN+rVV10 then relaxed each glass's atoms and volume at 0 K. Springs kept the hot anions from pairing. So fast a quench leaves more disorder than a real glass has, and the composition may really crystallise or unmix. VASP then calculated the cells in r²SCAN+rVV10 at one k-point, without spin. A cell counts as relaxed if no force is over 0.15 eV/Å. A learned potential proposes how the ions follow a strain or a field, and directions in which it slides are pinned. That can leave one cell's modulus a fifth too high. The moduli are Voigt's averages, an upper bound. Neighbours are counted within 1.32 times the cation's usual distance to its three nearest anions, and their means are over the cations. The mean bond length averages each kind of bond's median. The formation energy is from the elements' crystals and molecules, whose runs had their own cutoff and k-meshes, with no correction. The electrons' responses are plain r²SCAN's. The spectrum is of independent electrons on a finer mesh, with the empty bands raised by HSE06's shift. Tauc's line is fitted where α is 30,000 to 200,000 per cm, and no gap is given where it ends well below the cells' lowest transitions. The index is at 633 nm, from ε∞ in a finite field, with that spectrum's dispersion.", "check_against_measurements": {"summary": "Against measurements on dense films and bulk glasses of oxides and oxynitrides, this method's mean error, and its root-mean-square error in a change, were: density 1% low and 5% (45 cases); Young's modulus 18% low and 21% (29 cases); index 1% high and 3% (34 cases); dielectric constant κ 3% low and 37% (76 cases); Tauc gap 13% low and 23% (31 cases, and 1 with no value). Over amorphous materials of all sorts, they were 1% high and 2% for 50 bond lengths, and 1% high and 13% for 53 coordination numbers. No formation energy or thermal conductivity was compared.", "properties": {"density": {"bar": "met", "least_change_taken_as_resolved": "12%"}, "Young's modulus": {"bar": "missed, with an error in a change of 21% (23% among films), against a bar of 11% and 64% for predicting no change", "least_change_taken_as_resolved": "26%"}, "refractive index": {"bar": "missed, with an error in a change of 4.1% among films, against a bar of 3.5% and 19% for predicting no change", "least_change_taken_as_resolved": "7%"}, "dielectric constant κ": {"bar": "missed, with an error in a change of 37% (45% among films), against a bar of 15% and 90% for predicting no change", "least_change_taken_as_resolved": "57%"}, "Tauc gap": {"bar": "missed, with an error in a change of 23%, against a bar of 9% and 39% for predicting no change", "least_change_taken_as_resolved": "26%"}, "mean bond length": {"bar": "missed, with an error in a change of 2.7% among films, against a bar of 2% and 22% for predicting no change", "least_change_taken_as_resolved": "4%"}, "mean coordination number": {"bar": "missed, with an error in a change of 13% (15% among films), against a bar of 10% and 69% for predicting no change", "least_change_taken_as_resolved": "17%"}}}, "density_g_per_cm3": {"mean": 7.425, "standard_error": 0.147, "cells": 5}, "youngs_modulus_gpa": {"mean": 79.805, "standard_error": 7.849, "cells": 4}, "refractive_index": {"mean": 2.065, "standard_error": 0.03, "cells": 3}, "static_dielectric_constant": {"mean": 18.512, "standard_error": 1.377, "cells": 3}, "tauc_gap_ev": {"mean": 4.834, "standard_error": 0.07, "cells": 3}, "mean_coordination": {"mean": 5.956, "standard_error": 0.103, "cells": 5}, "mean_bond_length_angstrom": {"mean": 2.099, "standard_error": 0.006, "cells": 5}, "formation_energy_ev_per_atom": {"mean": -3.128, "standard_error": 0.011, "cells": 5}, "reuss_lower_bound_on_youngs_modulus_gpa": 71.519, "neighbours": {"La": {"O": {"number": 7.5, "median_distance_angstrom": 2.515}}, "O": {"La": {"number": 0.634, "median_distance_angstrom": 2.515}, "Ta": {"number": 1.927, "median_distance_angstrom": 1.97}, "Zn": {"number": 0.124, "median_distance_angstrom": 1.984}}, "Ta": {"O": {"number": 5.7, "median_distance_angstrom": 1.97}}, "Zn": {"O": {"number": 4.4, "median_distance_angstrom": 1.984}}}, "spectrum": {"note": "Near and below the gap it includes the defect states that so fast a quench leaves.", "photon_energy_ev": [3.8, 4.3, 4.8, 5.3, 5.8, 6.3, 6.8, 7.3, 7.8], "epsilon_2": [0.0, 0.0, 0.031, 0.501, 1.971, 4.108, 5.189, 5.43, 5.016]}, "notes_on_the_results": {"remarks": ["Cell 1 gave no relaxation. The relaxation stalled.", "Cell 5 gave no elastic constants. They came out unstable, which this method's noise can cause.", "HSE06's highest filled and lowest empty levels at Γ, which may be a defect's, lie 4.74, 4.72, 4.92 eV apart in the cells. It puts the six levels on each side of the gap 1.07 eV further apart, on average, than r²SCAN does.", "Tauc's line is fitted to the cells' mean r²SCAN spectrum of independent electrons, raised by that much, where α is 30,000 to 200,000 cm⁻¹. α first reaches 10,000 cm⁻¹ at 4.95 eV and 100,000 cm⁻¹ at 5.50 eV.", "The cells' own indices are 2.123, 2.039, 2.032, and those cells' mean density is 7.325 g/cm³."]}, "run_times": ["melt and quench on the learned potential PET-MAD-S 1.6 (with VASP's single points, to correct its pressure), 6 runs (103 atoms): 10,036 to 11,894 s each on 4 vCPUs (AMD EPYC).", "r²SCAN+rVV10 relaxation in VASP, 6 runs (103 atoms): 831 to 5,899 s each on 16 vCPUs (AMD EPYC, Intel Xeon).", "r²SCAN response to a field in VASP, 3 runs (103 atoms): 3,590 to 4,988 s each on 16 vCPUs (AMD EPYC).", "r²SCAN+rVV10 force constants in VASP, 3 runs (103 atoms): 1,680 to 2,270 s each on 16 vCPUs (AMD EPYC, Intel Xeon).", "r²SCAN+rVV10 elastic constants in VASP, 4 runs (103 atoms): 2,616 to 4,257 s each on 16 vCPUs (AMD EPYC, Intel Xeon).", "HSE06 levels in VASP, 3 runs (103 atoms): 337 to 348 s each on 16 vCPUs (AMD EPYC, Intel Xeon).", "r²SCAN optical spectrum in VASP, 3 runs (103 atoms): 890 to 1,189 s each on 16 vCPUs (AMD EPYC, Intel Xeon).", "r²SCAN+rVV10 elastic constants in VASP, with no result: 2,786 s on 16 vCPUs (AMD EPYC)."]}